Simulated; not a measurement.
{"title": "A matched pair for the selective deposition of HfO₂: Hf(NMe₂)₄, with AcOH as the inhibitor, on W(110) and on Ta₂O₅", "precursor": "Hf(NMe₂)₄ [tetrakis(dimethylamido)hafnium]", "inhibitor": "AcOH [acetic acid]", "co-reactant": "H₂O [water]", "series": ["Selective deposition: Hf(NMe₂)₄ [tetrakis(dimethylamido)hafnium], after each inhibitor, on two surfaces. The first is bare W(110), and the second is amorphous Ta₂O₅ with 4.7 OH per nm²", "Selective deposition: Hf(NMe₂)₄ [tetrakis(dimethylamido)hafnium], after AcOH [acetic acid], on two surfaces. The first is bare W(110), and the second is each member in turn"], "method": "Plane-wave PAW DFT, on periodic slabs. Learned potentials quenched any glass and proposed the poses and paths, and r²SCAN+rVV10 refined the lowest, so it gives the structures, bond lengths and charges. The other functionals' energies are single points on those structures, with hybrids only where the slab has a gap. A lower pose or path may exist, and only a few sorts of first reaction were searched. On a layer those were up to three sorts at what is left of the surface, and one attack on the inhibitor.", "known_errors": "Such calculations failed our test of whether they predict a measured selectivity. A kinetic rule, which we fixed beforehand, turned their energies into a call of growth on one surface, on the other, or with no selectivity. It was right for 22 of 50 published cases (44%), where always saying “no selectivity” is right for 25. Of the 25 selective cases it got 6 and had 3 backwards, and it called 9 of the other 25 selective. Where all the functionals agreed it was right for 19 of 38. On 24 further cases it got 11, as does that same guess. This tests the slabs, the energies and that rule together, and says nothing of any one energy's accuracy. The simpler comparisons of rates that are given here weren't tested themselves, and neither they nor the methods' agreement should be read as a forecast of whether or where a film grows. Each surface is one small, ideal patch, which is taken to stay as it is. A rate is that of the most reactive site that was found, however scarce, so a face with few such sites can seem as reactive as one with many. Steps, grain boundaries, dirt, later reactions, the precursor's decomposition in the gas and the growth of nuclei are left out, so a ratio of first steps' rates isn't a film's selectivity. This method's transition states missed our check against measurements: r²SCAN+rVV10 put 18 of 19, mostly of small molecules on silicon and metals, lower against the gas than experiments do, and was off by 0.38 eV on average (76% of their mean size, or 3.7 decades in a rate at 250 °C), and rev-vdW-DF2 by 0.30 eV (59%). A second check judged r²SCAN+rVV10's mean errors by pass marks that we fixed beforehand. Its measurements are mostly of small molecules, and its desorptions mostly of weakly bound ones, near 200 K. The 55 free-energy barriers to desorption from metals were 22% off, mostly too high, which passes, but is no better than guessing one value for all (rev-vdW-DF2 was 30% off, mostly too low, and misses). Without Au and Ag r²SCAN+rVV10's error is 32%, which would miss. The 31 on bare oxides and graphite were 18% off, which passes (rev-vdW-DF2 was 29% off, and misses). The 20 prefactors of desorption were 1.5 decades off, mostly too high, which only just passes, but is no better than guessing one value for all. The 16 free-energy barriers to a first reaction on metals were 26% off, mostly too low, which misses (rev-vdW-DF2 was 26% off, mostly too low, and misses). The 14 free-energy barriers to a layer's decomposition on metals were 51% off, mostly too high, which misses, and is no better than guessing one value for all (rev-vdW-DF2 was 50% off, and misses). The worst was four times too high, in a perfect layer that left its fragments no free site, and 3 more layers gave no value. The 10 chances that a precursor reacts at a collision were 4.2 decades off, too high in 8, which misses, and is no better than guessing one value for all (rev-vdW-DF2 was 4.0 decades off, too high in 8, and misses). About half of those references are our estimates from the dose that saturates a face, whereas the calculation is for its best site. The 12 chances that H₂ or CH₄ reacts at a collision with a metal were 1.6 decades off, too high in 12, which passes (rev-vdW-DF2 was 1.0 decades off, too high in 10, and passes). The 43 full layers' densities were 27% off, which misses. On metals the outcome was right for 42 of 43 molecules that react on heating, and 18 of 27 that leave whole, which misses. Another 5 of its slowest cases hadn't ended. No rate was checked for a precursor of Mo, Ru or Hf, on a native oxide, or for any precursor on a layer. The Ta₂O₅ slab isn't in its lowest form. The values here count from the slab as it was prepared, unless they say otherwise.", "definitions": "Energies are electronic ones, in eV, with no zero-point term. A binding energy, a top and a reaction energy count from the surface and the molecule apart, and are negative where they lie lower. A reaction's top is its highest saddle, or what stands in for one, and its products may lie higher still. Its barrier is that top above the whole molecule's bound state, as it's given. No barrier was searched between that state and the gas or a path's start, so the desorption barrier is taken as the binding's size. A reaction's values are those of the site where its path was followed, and its product may lie lower at another. A table of the fastest reaction's rates takes each method's own fastest at each temperature. But on a layer each reaction's way in from the gas was followed too, and gives the top where it's the harder step. A layer's loss counts from the intact layer, with any co-reactant apart. It's that of one of the better-held molecules, so a weaker one may go sooner, and the last ones later. A method that has no value for it is given r²SCAN+rVV10's in the fates. Those and the uptakes are a freshly dosed layer's, before any co-reactant. A star marks what is bound to the surface, and ·H a molecule or ligand that has taken up a hydrogen.", "rates": {"about": "Rates are by transition-state theory, from each named method's energies on r²SCAN+rVV10's structures, with a value for each temperature. The spread is the range of the methods' logarithms. rev-vdW-DF2 and optB88-vdW are close kin, so their agreement shows little. Gases are ideal, with their translation, rigid rotation, symmetry number and spin. Calculated vibrations are r²SCAN+rVV10's harmonic ones, of the whole molecule and of the surface's light atoms that it engages. A small imaginary one counts as real, and any under 50 cm⁻¹ is raised to that. Estimated vibrations come from a rule of ours, which turns a gas's rigid motions into soft vibrations and is fitted to calculated ones, so their prefactors are only typical ones. On 919 calculated states, most of them outside that fit, it misses the free energy's thermal part by 12% on average (about 13-fold in a rate at 280 °C), and by far more with bulky ligands, so it's shifted to match a like calculated state where there is one. For a bulky precursor that is bonded or reacting on an insulator's layer, that shift instead comes from fits of ours to how tightly its structure is held, made on about 4,000 calculated states. With each face left out in turn, they miss those states' thermal part by 5% on average (about threefold in a rate at 250 °C). They're less sure in the most crowded states, and at a top that is no saddle. On a conductor's layer the same fits are used, and are less sure, since they were made on insulators. They're corrected there by half of their mean miss on the clean face, for that precursor or else for others. Every site is taken to cover 0.2 nm², to match the calculated one, to ignore its neighbours and to trap each molecule that strikes it while it's empty. Desorption follows from that by detailed balance. “At once” marks a constant over kT/h, about 10¹³ s⁻¹, where this theory fails and no spread is given. A reaction's rate is how fast an unreacted site is converted for good, if that were its only reaction. A product can fall back until its by-product leaves, or until a further step uses it up, which is assumed to take a second. Only the time that a site spends unreacted is counted, so a rate can exceed that step's. A reaction with no barrier, whose product lies below the bound molecule, is taken straight from the gas, with no wait as that molecule, so its rate is an upper limit. A layer's group that leaves as a molecule counts as lost only once it's in the gas. An H atom that splits off an arriving molecule on a metal is assumed not to return. The rate includes the wait for a molecule, so it can't exceed the collisions, and methods that all reach that limit may still differ on the barrier. Tunnelling, other conformers and a weakly bound molecule's free gliding are left out, so the spread isn't the whole error. These are single steps on an ideal face, and not rates of growth.", "celsius": [150, 250, 350], "pressures_Pa": {"precursor": 10, "inhibitor": 100, "co-reactant": 100}}, "surfaces": {"W(110)": {"is": "bare W(110)", "work_function_eV": {"r²SCAN+rVV10": 4.99}}, "Ta₂O₅": {"is": "amorphous Ta₂O₅ with 4.7 OH per nm²", "note": "This is one patch of 1.3 nm² of one glass, whose sites differ from each other and from other patches'.", "slab's_band_edges_from_the_vacuum_eV": {"r²SCAN+rVV10": {"highest_filled": -6.63, "lowest_empty": -2.87}, "HSE06-D3(BJ)": {"highest_filled": -7.41, "lowest_empty": -2.54}}}}, "precursor_on_the_clean_surfaces": {"W(110)": {"whole_molecule": {"held_by": "3 bonds between its Hf and the face's W and 3 bonds between its N and the face's W", "shortest_distances_Å": {"its Hf to the face's W": 2.97, "its N to the face's W": 2.3}, "its_most_stretched_bond": "Hf–N, by 7%", "bader_charge_of_the_bound_molecule_e": -0.37, "binding_energy_eV": {"r²SCAN+rVV10": -4.02, "rev-vdW-DF2": -3.41, "optB88-vdW": -3.36, "spread": "0.66 eV (16%)"}, "vibrations": "calculated", "desorption": {"log10_prefactor_per_second_at_250_C": 23.8, "log10_rate_constant_per_second": {"r²SCAN+rVV10": [-23.7, -14.6, -8.5], "rev-vdW-DF2": [-16.6, -8.8, -3.6], "optB88-vdW": [-15.9, -8.3, -3.2], "spread": [7.8, 6.3, 5.3]}}}, "fastest_reaction_by_r²SCAN+rVV10_at_250_C": {"equation": "Hf(NMe₂)₄ → C₈H₂₃HfN₄* + H*, by C–H scission", "sort": "scission of one of its C–H bonds", "lengths_at_its_top_Å": {"C–H, parting": 1.48}, "bader_charge_of_the_gas's_atoms_at_its_end_e": -1.24, "vibrations": "calculated", "log10_prefactor_per_second_at_250_C": 13.2}, "other_reactions": [{"equation": "Hf(NMe₂)₄ → Hf(NMe₂)₃* + NMe₂*", "doubts": ["Some of these results are doubtful; see the notes after them."], "notes_on_the_results": {"doubts": ["At 250 °C its product mostly falls back.", "One of its bonds parts where no saddle was located, so its saddle is that of another stage."]}}]}, "Ta₂O₅": {"cell": "1.27 nm², 102 atoms before the gas, 1×1 k-points and 540 eV", "whole_molecule": {"held_by": "1 bond between its N and the face's Ta, 1 bond between its Hf and the face's O and 1 hydrogen bond between its N and the face's H", "shortest_distances_Å": {"its N to the face's Ta": 2.14, "its Hf to the face's O": 2.17, "its N to the face's H": 1.75}, "its_most_stretched_bond": "Hf–N, by 15%", "bader_charge_of_the_bound_molecule_e": 0.25, "binding_energy_eV": {"r²SCAN+rVV10": -2.21, "rev-vdW-DF2": -1.83, "optB88-vdW": -2.18, "HSE06-D3(BJ)": -2.17, "ωB97M-V": -2.3, "spread": "0.47 eV (21%)"}, "vibrations": "calculated", "desorption": {"log10_prefactor_per_second_at_250_C": 22.9, "log10_rate_constant_per_second": {"r²SCAN+rVV10": [-1.7, 3.0, 6.2], "rev-vdW-DF2": [2.8, 6.7, 9.2], "optB88-vdW": [-1.3, 3.3, 6.5], "HSE06-D3(BJ)": [-1.3, 3.3, 6.5], "ωB97M-V": [-2.8, 2.1, 5.4], "spread": [5.6, 3.8]}}}, "fastest_reaction_by_r²SCAN+rVV10_at_250_C": {"equation": "O–H* + Hf(NMe₂)₄ → O–Hf(NMe₂)₃* + HNMe₂", "doubts": ["Some of these results are doubtful; see the notes after them."], "sort": "exchange of its NMe₂ with the face's O–H", "desorption_barrier_of_the_by_product_eV": {"r²SCAN+rVV10": 0.85, "rev-vdW-DF2": 0.75, "optB88-vdW": 0.87, "HSE06-D3(BJ)": 0.8, "ωB97M-V": 0.88, "spread": "0.13 eV (15%)"}, "vibrations": "calculated and estimated", "notes_on_the_results": {"doubts": ["No barrier was found on the path to its product, so its rate is an upper limit."]}}, "other_reactions": [{"equation": "Hf(NMe₂)₄ → HfC₈H₂₄N₄(H₂)*, with what it took from the face in brackets", "notes_on_the_results": {"doubts": ["No barrier was found."]}}, {"equation": "Hf(NMe₂)₄ → Hf(NMe₂)₃* + NMe₂*", "doubts": ["Some of these results are doubtful; see the notes after them."], "notes_on_the_results": {"doubts": ["At 250 °C its product mostly falls back.", "On its path the molecule comes near its periodic image, so the values include that contact.", "Its reaction energy is that of a lower form of the product, to which no way was calculated."]}}]}}, "inhibitor_on_the_clean_surfaces": {"W(110)": {"doubts": ["Some of these results are doubtful; see the notes after them."], "whole_molecule": {"held_by": "1 bond between its C and the face's W and 3 bonds between its O and the face's W", "shortest_distances_Å": {"its C to the face's W": 2.2, "its O to the face's W": 2.11}, "its_most_stretched_bond": "C–O, by 21%", "bader_charge_of_the_bound_molecule_e": -1.06, "binding_energy_eV": {"r²SCAN+rVV10": -2.12, "rev-vdW-DF2": -1.82, "optB88-vdW": -1.83, "spread": "0.30 eV (14%)"}, "vibrations": "calculated", "desorption": {"log10_prefactor_per_second_at_250_C": 18.9, "log10_rate_constant_per_second": {"r²SCAN+rVV10": [-5.9, -1.2, 2.0], "rev-vdW-DF2": [-2.4, 1.7, 4.5], "optB88-vdW": [-2.5, 1.6, 4.4], "spread": [3.5, 2.9, 2.5]}}}, "fastest_reaction_by_r²SCAN+rVV10_at_250_C": {"equation": "AcOH → OAc* + H*, by O–H scission", "sort": "scission of its O–H bond", "lengths_at_its_top_Å": {"O–H, parting": 1.28}, "bader_charge_of_the_gas's_atoms_at_its_end_e": -1.18, "vibrations": "calculated and estimated", "log10_prefactor_per_second_at_250_C": 15.1}, "other_reactions": [{"equation": "AcOH → C₂H₃O₂* + H*, by C–H scission", "doubts": ["Some of these results are doubtful; see the notes after them."], "notes_on_the_results": {"doubts": ["Its reaction energy is that of a lower form of the product, to which no way was calculated."]}}], "notes_on_the_results": {"doubts": ["The bound molecule has a bond far longer than in the gas (C–O, by 21%), so it's only loosely called whole."]}}, "Ta₂O₅": {"cell": "1.27 nm², 102 atoms before the gas, 1×1 k-points and 540 eV", "whole_molecule": {"held_by": "1 bond between its O and the face's Ta and 1 hydrogen bond between its H and the face's O", "shortest_distances_Å": {"its O to the face's Ta": 2.16, "its H to the face's O": 1.44}, "its_most_stretched_bond": "O–H, by 10%", "bader_charge_of_the_bound_molecule_e": 0.02, "binding_energy_eV": {"r²SCAN+rVV10": -1.56, "rev-vdW-DF2": -1.42, "optB88-vdW": -1.59, "HSE06-D3(BJ)": -1.51, "ωB97M-V": -1.53, "spread": "0.17 eV (11%)"}, "vibrations": "calculated", "desorption": {"log10_prefactor_per_second_at_250_C": 18.1, "log10_rate_constant_per_second": {"r²SCAN+rVV10": [0.2, 3.6, 5.9], "rev-vdW-DF2": [1.8, 5.0, 7.1], "optB88-vdW": [-0.2, 3.3, 5.7], "HSE06-D3(BJ)": [0.8, 4.1, 6.3], "ωB97M-V": [0.5, 3.9, 6.2], "spread": [2.0, 1.7, 1.4]}}}, "fastest_reaction_by_r²SCAN+rVV10_at_250_C": {"equation": "OH* + AcOH → OAc* + H₂O (one of its paths)", "doubts": ["Its top is the highest structure on the lowest way through all that DFT's search calculated, and may be no true saddle.", "Its rate, and any one energy for its whole equation, let the by-product leave as the product takes its settled form, which has more bonds to the face. No barrier to that was searched for, so the rate is an upper limit.", "Some of these results are doubtful; see the notes after them."], "sort": "condensation of its O–H with the face's O–H group", "lengths_at_its_top_Å": {"O–H, parting": 1.18, "H–O, forming": 1.23, "Ta–O, forming": 2.1}, "reaction_energy_with_the_by_product_in_the_gas_eV": {"r²SCAN+rVV10": -0.31, "rev-vdW-DF2": -0.27, "optB88-vdW": -0.33, "HSE06-D3(BJ)": -0.28, "ωB97M-V": -0.33, "spread": "0.06 eV (19%)"}, "vibrations": "calculated and estimated", "log10_prefactor_per_second_at_250_C": 12.4, "notes_on_the_results": {"doubts": ["An approximate top stands in for its transition state, so its rate is rough."]}}, "other_reactions": [{"equation": "AcOH → OAc* + H*, by O–H scission", "notes_on_the_results": {"doubts": ["At 250 °C its product mostly falls back."]}}, {"equation": "OH* + AcOH → OAc* + H₂O (one of its paths)", "doubts": ["Some of these results are doubtful; see the notes after them."], "r²SCAN+rVV10": {"reaction_energy_with_the_by_product_in_the_gas_eV": -0.48}, "notes_on_the_results": {"doubts": ["Its top has no imaginary vibration among the atoms that were moved, so it's very flat, or needs more of the face to move.", "Its saddle is that of one stage of the reaction, and wasn't joined to the reactants and the product, so a higher one may lie on the way."]}}]}}, "inhibitor_layers": {"W(110)": {"molecules_in_the_cell": 11, "molecules_per_nm2": 7.4, "height_Å": 4.7, "bonds_to_the_face": {"O–W": {"for_each_molecule": 1.9, "mean_Å": 2.08}}, "share_of_the_face_hidden_from_above": 0.98, "widest_opening_from_above_Å": 0.5, "widest_opening_with_one_missing_Å": 0.9, "energy_of_adding_the_first_eV": {"r²SCAN+rVV10": -2.27, "rev-vdW-DF2": -2.1, "optB88-vdW": -2.2, "spread": "0.17 eV (7%)"}, "loss_by_heat": {"equation": "C₂H₃O₂* → C₂H₃O* + O*", "doubts": ["An acid's layer on a metal may also decompose by C–H scission, which wasn't searched, and so may go far sooner than this.", "Some of these results are doubtful; see the notes after them."], "reaction_energy_eV": {"r²SCAN+rVV10": 2.0, "rev-vdW-DF2": 1.94, "optB88-vdW": 1.96, "spread": "0.06 eV (3%)"}, "vibrations": "calculated and estimated", "log10_rate_of_crossing_its_top_per_molecule_per_second": {"r²SCAN+rVV10": [-12.4, -7.5, -4.1], "rev-vdW-DF2": [-11.5, -6.8, -3.5], "optB88-vdW": [-12.0, -7.2, -3.9], "spread": [0.9, 0.7, 0.6]}, "notes_on_the_results": {"doubts": ["By r²SCAN+rVV10 at 250 °C its product mostly falls back, so its rate of crossing is an upper limit on its decomposing by this path.", "In C₂H₃O₂* → C₂H₃O* + O* nothing was followed to the gas. Its products lie where the path ended, which may be far above their lowest places. So the molecule may decompose nearly as fast as it crosses that top.", "The layer is crowded, in that its weakest molecule gains 1.5 eV less than a lone one in r²SCAN+rVV10. Any one molecule's loss can relieve that, so a fast loss may only thin the layer."]}}, "loss_by_H₂O": {"equation": "C₂H₃O₂* + H₂O → AcOH + OH*", "doubts": ["Some of these results are doubtful; see the notes after them."], "reaction_energy_with_the_by_product_in_the_gas_eV": {"r²SCAN+rVV10": 1.15, "optB88-vdW": 1.14}, "the_same_with_the_product_settled_to_a_lower_form_which_the_rates_do_not_use_eV": {"r²SCAN+rVV10": 0.74, "rev-vdW-DF2": 0.55, "optB88-vdW": 0.64, "spread": "0.19 eV (26%)"}, "vibrations": "calculated", "log10_rate_per_molecule_per_second": {"r²SCAN+rVV10": [-23.5, -18.8, -15.6], "rev-vdW-DF2": [-25.2, -20.2, -16.8], "optB88-vdW": [-25.2, -20.1, -16.7], "spread": [1.7, 1.4, 1.2]}, "notes_on_the_results": {"doubts": ["Its saddle is DFT's version of a proposed path's top, and wasn't joined to the reactants and the product, so a higher one may lie on the way.", "The layer is crowded, in that its weakest molecule gains 1.5 eV less than a lone one in r²SCAN+rVV10. Any one molecule's loss can relieve that, so a fast loss may only thin the layer."]}}}, "Ta₂O₅": {"form": "a layer of C₂H₃O₂ from AcOH, held by O–Ta bonds, in place of some of the face's OH (AcOH + OH* → C₂H₃O₂* + H₂O)", "molecules_in_the_cell": 5, "molecules_per_nm2": 3.9, "height_Å": 2.2, "bonds_to_the_face": {"O–Ta": {"for_each_molecule": 1.4, "mean_Å": 2.11}, "C–Ta": {"for_each_molecule": 0.4, "mean_Å": 2.54}}, "hydrogen_bonds": {"its O–H to the face's O": {"for_each_molecule": 0.2, "mean_Å": 1.62}}, "share_of_the_face_hidden_from_above": 0.69, "widest_opening_from_above_Å": 3.2, "widest_opening_with_one_missing_Å": 5.7, "energy_of_adding_the_first_eV": {"r²SCAN+rVV10": -0.51, "rev-vdW-DF2": -0.48, "optB88-vdW": -0.57, "HSE06-D3(BJ)": -0.61, "ωB97M-V": -0.53, "spread": "0.13 eV (25%)"}, "loss_by_heat": {"equation": "AcOH* → AcOH", "doubts": ["Some of these results are doubtful; see the notes after them."], "reaction_energy_with_the_by_product_in_the_gas_eV": {"r²SCAN+rVV10": 1.08, "rev-vdW-DF2": 0.96, "optB88-vdW": 1.15, "HSE06-D3(BJ)": 1.09, "ωB97M-V": 1.03, "spread": "0.19 eV (18%)"}, "vibrations": "calculated and estimated", "log10_rate_per_molecule_per_second": {"r²SCAN+rVV10": [2.5, 6.0], "rev-vdW-DF2": [3.4, 5.3, 6.6], "optB88-vdW": [3.7, 5.6, 6.8], "HSE06-D3(BJ)": [3.1, 5.1, 6.5], "ωB97M-V": [3.4, 5.3, 6.6]}, "notes_on_the_results": {"doubts": ["Its top has no imaginary vibration among the atoms that were moved, so it's very flat, or needs more of the face to move.", "Its saddle is very loose, or another motion's.", "The step AcOH* → AcOH uses up a cell's 1 remaining acidic H, so by itself it can take at most 1 of its 5 molecules, and only thins the layer.", "The layer is crowded, in that its weakest molecule gains up to 0.5 eV less than a lone one in r²SCAN+rVV10. Any one molecule's loss can relieve that, so a fast loss may only thin the layer."]}}, "loss_by_H₂O": {"equation": "C₂H₃O₂* + H₂O → AcOH + OH*", "doubts": ["Some of these results are doubtful; see the notes after them."], "reaction_energy_with_the_by_product_in_the_gas_eV": {"r²SCAN+rVV10": 0.22, "rev-vdW-DF2": 0.1, "optB88-vdW": 0.21, "HSE06-D3(BJ)": 0.14, "ωB97M-V": 0.26, "spread": "0.16 eV (73%)"}, "vibrations": "calculated", "log10_rate_per_molecule_per_second": {"r²SCAN+rVV10": [4.8, 5.4, 5.5], "rev-vdW-DF2": [5.7, 5.6, 5.3], "optB88-vdW": [5.1, 5.5, 5.5], "HSE06-D3(BJ)": [5.4, 5.6, 5.5], "ωB97M-V": [4.7, 5.2, 5.3], "spread": [1.0, 0.4, 0.2]}, "notes_on_the_results": {"doubts": ["Bonds changed as its surface was relaxed, so that may differ from its description.", "This is of H₂O's binding. The face has rearranged under the bound molecule, in that 2 of its Ta–O bonds parted. The binding includes that, and no barrier to it was searched for.", "The layer is crowded, in that its weakest molecule gains up to 0.5 eV less than a lone one in r²SCAN+rVV10. Any one molecule's loss can relieve that, so a fast loss may only thin the layer."]}}}}, "precursor_on_a_full_layer": {"W(110)": {"cell": "1.48 nm², with 161 atoms in the slab and its layer, 2×2 k-points and a cutoff of 540 eV", "whole_molecule": {"held_by": "no bond or hydrogen bond, going by distances", "shortest_distances_Å": {"its H to an inhibitor's O": 2.4}, "height_of_its_Hf_above_the_undisturbed_layer's_highest_heavy_atom_Å": 4.4, "bader_charge_of_the_bound_molecule_e": 0.0, "binding_energy_eV": {"r²SCAN+rVV10": -0.6, "rev-vdW-DF2": -0.51, "optB88-vdW": -0.77, "spread": "0.26 eV (43%)"}, "vibrations": "estimated", "desorption": {"log10_rate_constant_per_second": {"r²SCAN+rVV10": ["at once", "at once", "at once"], "rev-vdW-DF2": ["at once", "at once", "at once"], "optB88-vdW": [11.2, 12.7, "at once"]}}}, "fastest_reaction_by_r²SCAN+rVV10_at_250_C": {"equation": "Hf(NMe₂)₄ → C₈H₂₃HfN₄* + H*, by C–H scission", "doubts": ["Some of these results are doubtful; see the notes after them."], "sort": "scission of one of its C–H bonds", "lengths_at_its_top_Å": {"C–H, parting": 1.61}, "reaction_energy_eV": {"r²SCAN+rVV10": 0.89, "rev-vdW-DF2": 1.27, "optB88-vdW": 0.88, "spread": "0.39 eV (44%)"}, "vibrations": "estimated", "log10_prefactor_per_second_at_250_C": 9.1, "notes_on_the_results": {"doubts": ["The search moved inhibitors by up to 2.5 Å across the face, and the energies include that. No barrier to those moves was calculated, so the layer may block more than this shows."]}}}, "Ta₂O₅": {"note": "These take the layer as given, though r²SCAN+rVV10 doesn't show it to stay at 150 or 250 or 350 °C.", "cell": "1.27 nm², with 127 atoms in the slab and its layer, 1×1 k-points and a cutoff of 540 eV", "not_searched": ["The layer leaves no site for exchange of its NMe₂ with the face's O–H.", "The layer leaves no site for a reaction in which the face's O–H bond parts.", "The clean face's reaction Hf(NMe₂)₄ → Hf(NMe₂)₃* + NMe₂* wasn't searched here."], "whole_molecule": {"held_by": "bonding of its Hf to an inhibitor's O", "shortest_distances_Å": {"its Hf to an inhibitor's O": 2.29}, "height_of_its_Hf_above_the_undisturbed_layer's_highest_heavy_atom_Å": -0.2, "bader_charge_of_the_bound_molecule_e": 0.04, "binding_energy_eV": {"r²SCAN+rVV10": -1.2, "rev-vdW-DF2": -0.92, "optB88-vdW": -1.41, "HSE06-D3(BJ)": -1.19, "spread": "0.49 eV (41%)"}, "vibrations": "estimated", "desorption": {"log10_prefactor_per_second_at_250_C": 21.7, "log10_rate_constant_per_second": {"r²SCAN+rVV10": [8.4, 11.0, 12.7], "rev-vdW-DF2": [11.8, "at once", "at once"], "optB88-vdW": [5.9, 8.9, 10.9], "HSE06-D3(BJ)": [8.6, 11.1, 12.8], "spread": [5.9, null, null]}}}, "fastest_reaction_by_r²SCAN+rVV10_at_250_C": {"equation": "[C₂H₃O₂]H* + Hf(NMe₂)₄ → [C₂H₃O₂]Hf(NMe₂)₃* + HNMe₂, where the inhibitor's group is in square brackets", "doubts": ["Some of these results are doubtful; see the notes after them."], "sort": "an attack at the inhibitor's own O–H", "reaction_energy_with_the_by_product_in_the_gas_eV": {"r²SCAN+rVV10": -2.0, "rev-vdW-DF2": -1.78, "optB88-vdW": -2.12, "HSE06-D3(BJ)": -2.06, "spread": "0.34 eV (17%)"}, "desorption_barrier_of_the_by_product_eV": {"r²SCAN+rVV10": 0.85, "rev-vdW-DF2": 0.64, "optB88-vdW": 0.82, "HSE06-D3(BJ)": 0.67, "spread": "0.21 eV (25%)"}, "vibrations": "estimated", "notes_on_the_results": {"doubts": ["No barrier was found on the path to its product, so its rate is an upper limit.", "That nothing hinders its way from the gas is the learned potential's finding alone."]}}}}, "precursor_on_a_layer_with_one_molecule_missing": {"W(110)": {"cell": "1.48 nm², with 154 atoms in the slab and its layer, 2×2 k-points and a cutoff of 540 eV", "whole_molecule": {"held_by": "no bond or hydrogen bond, going by distances", "shortest_distances_Å": {"its H to an inhibitor's H": 2.16}, "height_of_its_Hf_above_the_undisturbed_layer's_highest_heavy_atom_Å": 4.2, "bader_charge_of_the_bound_molecule_e": 0.01, "binding_energy_eV": {"r²SCAN+rVV10": -0.54, "rev-vdW-DF2": -0.44, "optB88-vdW": -0.7, "spread": "0.26 eV (48%)"}, "vibrations": "estimated", "desorption": {"log10_rate_constant_per_second": {"r²SCAN+rVV10": ["at once", "at once", "at once"], "rev-vdW-DF2": ["at once", "at once", "at once"], "optB88-vdW": [12.0, "at once", "at once"]}}}, "fastest_reaction_by_r²SCAN+rVV10_at_250_C": {"equation": "Hf(NMe₂)₄ → C₈H₂₃HfN₄* + H*, by C–H scission", "doubts": ["Some of these results are doubtful; see the notes after them."], "sort": "scission of one of its C–H bonds", "lengths_at_its_top_Å": {"C–H, parting": 1.98}, "reaction_energy_eV": {"r²SCAN+rVV10": 0.87, "rev-vdW-DF2": 1.29, "optB88-vdW": 0.98, "spread": "0.42 eV (48%)"}, "vibrations": "estimated", "log10_prefactor_per_second_at_250_C": 10.9, "notes_on_the_results": {"doubts": ["By r²SCAN+rVV10 at 250 °C its H could return within a second, so its rate holds only if that H is carried off.", "Its product has a HfC₈H₂₃N₄ with no bond to the face or the layer. Whether that would stay wasn't calculated."]}}}, "Ta₂O₅": {"note": "These take the layer as given, though r²SCAN+rVV10 doesn't show it to stay at 150 or 250 or 350 °C.", "cell": "1.27 nm², with 122 atoms in the slab and its layer, 1×1 k-points and a cutoff of 540 eV", "not_searched": ["The layer leaves no site for a reaction in which the face's O–H bond parts.", "The clean face's reaction Hf(NMe₂)₄ → Hf(NMe₂)₃* + NMe₂* wasn't searched here."], "whole_molecule": {"held_by": "bonding of its Hf to an inhibitor's O", "shortest_distances_Å": {"its Hf to an inhibitor's O": 2.25}, "height_of_its_Hf_above_the_undisturbed_layer's_highest_heavy_atom_Å": -0.6, "bader_charge_of_the_bound_molecule_e": 0.04, "binding_energy_eV": {"r²SCAN+rVV10": -1.53, "rev-vdW-DF2": -1.24, "optB88-vdW": -1.72, "HSE06-D3(BJ)": -1.52, "spread": "0.48 eV (31%)"}, "vibrations": "estimated", "desorption": {"log10_prefactor_per_second_at_250_C": 21.4, "log10_rate_constant_per_second": {"r²SCAN+rVV10": [4.2, 7.5, 9.7], "rev-vdW-DF2": [7.7, 10.3, 12.1], "optB88-vdW": [1.9, 5.7, 8.2], "HSE06-D3(BJ)": [4.3, 7.6, 9.8], "spread": [5.8, 3.9]}}}, "other_reactions": [{"equation": "[C₂H₃O₂]H* + Hf(NMe₂)₄ → [C₂H₃O₂]Hf(NMe₂)₃* + HNMe₂, where the inhibitor's group is in square brackets", "r²SCAN+rVV10": {"reaction_energy_with_the_by_product_in_the_gas_eV": -2.17}}, {"equation": "Hf(NMe₂)₄ → its products* (H–N formed)", "doubts": ["Some of these results are doubtful; see the notes after them."], "r²SCAN+rVV10": {"reaction_energy_eV": -2.65}, "notes_on_the_results": {"doubts": ["No barrier was found.", "That nothing hinders its way from the gas is the learned potential's finding alone.", "Other bonds changed too, or an inhibitor was pushed up, and the energies include that."]}}]}}, "comparison": {"about": "These are calculated steps on ideal slabs, and no forecast of whether or where a film grows, even where the methods agree. A rule that we built on such steps called 22 of 50 published cases of selective deposition rightly (44%), where always saying “no selectivity” gets 25. What follows comes from the same states as the rates above. The precursor's uptake is how often an empty site gains it for at least a second. Where the bound molecule stays that long, every collision is assumed to count, less any that a calculated saddle before that state turns back. Otherwise it's the collisions times the chance of its likeliest reaction that leaves its central atom there. It has a range where a product can fall back or carry that atom off, or where the whole molecule, if it ignored its neighbours, would fill most sites but leaves within a second, as the further step that uses that state up takes a second or no time. Where r²SCAN+rVV10 has a by-product leave within that second, its calculated exit is the further step, and gives no range. By our own criterion the inhibitor stays where a lone molecule takes the layer's form within 100 s at 100 Pa, and then can't return to the gas within a second. A form that loses an H to a metal, or an acidic one to a bare metallic nitride's N or a metal's adsorbed O (whose hop to the metal is assumed), stays instead unless it's over 0.2 eV uphill in free energy, with that H adsorbed or gone as H₂ at 0.1 Pa, and always where we lack the H's energy. The layer is then taken to be complete, unless heat removes one of its molecules, or takes one over the top of a scission on a metal (other than a β hydrogen's), within a second, which may only thin it, and the precursor then has no rate. Nor has it where a form that wouldn't last crosses such a top, or loses one of two fragments other than H, sooner than it returns to the gas. Otherwise, where no form stays the surface is taken to be clean, though a few molecules may still break there, and where only another form does, whose layer wasn't calculated, the precursor has no rate. A layer is full by our own cut-off on what a further molecule gains, and a missing molecule's site is as it was before the inhibitor came. Further bonds, cross-links and reactions of a molecule's leftover ligands are left out, and only a few sorts of loss were searched. A form that has given off a by-product is assumed not to return, though on a hydroxylated oxide it might, by taking a neighbouring OH's proton.", "the_inhibitor's_fate": {"W(110)": {"note": "These leave out a possible way of decomposing, which wasn't searched.", "r²SCAN+rVV10": ["stays", "stays", "stays"], "rev-vdW-DF2": ["stays", "stays", "stays but may not fill its layer"], "optB88-vdW": ["stays", "stays", "stays"]}, "Ta₂O₅": {"r²SCAN+rVV10": ["is thinned by heat", "is thinned by heat", "is thinned by heat"], "rev-vdW-DF2": ["is thinned by heat", "is thinned by heat", "is thinned by heat"], "optB88-vdW": ["is thinned by heat", "is thinned by heat", "is thinned by heat"], "HSE06-D3(BJ)": ["is thinned by heat", "is thinned by heat", "is thinned by heat"], "ωB97M-V": ["is thinned by heat", "is thinned by heat", "is thinned by heat"]}}, "log10_of_the_precursor's_uptake_on_W(110)_over_that_on_Ta₂O₅": {"without the inhibitor": {"r²SCAN+rVV10": [0.0, 0.0, 0.0], "rev-vdW-DF2": [0.0, 0.0, 0.0], "optB88-vdW": [0.0, 0.0, 0.0], "spread": [0.0, 0.0, 0.0]}}, "at_250_C": {"the inhibitor": "By r²SCAN+rVV10, on W(110) the inhibitor stays, and on Ta₂O₅ it is thinned by heat. On W(110) the layer may decompose far sooner than calculated, by a scission that wasn't searched. On Ta₂O₅ heat removes a better-held molecule of the layer in very roughly 10^-5 s (AcOH* → AcOH, +1.1 eV), but that uses up the acidic H, and so only thins it. What that leaves can differ from the calculated gap. On Ta₂O₅ H₂O removes a better-held molecule of the layer in very roughly 10^-5 s (C₂H₃O₂* + H₂O → AcOH + OH*, +0.2 eV). What that leaves can differ from the calculated gap.", "without the inhibitor": "By r²SCAN+rVV10, on W(110) the precursor binds by 4.0 eV and stays, and is assumed to be taken up at every collision, which is an upper limit, as any barrier on its way in is left out. On Ta₂O₅ the precursor is taken up by reacting (O–H* + Hf(NMe₂)₄ → O–Hf(NMe₂)₃* + HNMe₂), at about 10^4 s⁻¹. On Ta₂O₅ DFT didn't search for a barrier on the way to that path's start, so the rate may be too high. Its calculated uptake is within tenfold on the two by all 3 methods. It's over 1 s⁻¹ on both by all 3 methods."}}, "run_times": {"about": "Measured hours of all the calculations that this pair draws on, most of which other records share. A card is a GPU.", "programs": ["dft", "dft", "PET-MAD-S 1.6.0", "simple-dftd3 1.7"], "r²SCAN+rVV10": {"core_hours": 1423.98, "card_hours": 0.02}, "rev-vdW-DF2": {"core_hours": 180.46}, "optB88-vdW": {"core_hours": 164.72}, "HSE06-D3(BJ)": {"core_hours": 26.4, "card_hours": 0.26}, "ωB97M-V": {"core_hours": 126.76, "card_hours": 0.42}, "searches, and other runs": {"core_hours": 755.73, "card_hours": 0.3}}}